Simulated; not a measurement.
{"formula": "AgAu4Zn15", "space_group": "P4/mmm", "property": "optical response and colour of a metal", "method": {"name": "r²SCAN", "program": "dft", "known_error": "In our tests on 21 metals, its reflectance near 633 nm missed the measured one by 4 percentage points in the median, but by 19 to 28 in copper, TiN and AuAl₂, and in an earlier test by 38 in VN."}, "notes": ["The spectrum is that of independent particles, without local fields or spin–orbit coupling. The free electrons' damping isn't calculated, but taken as 0.1 eV. The transitions between bands are smeared by 0.1 eV, and their lifetimes, which would smooth peaks and dips, are left out.", "A reflectance is a flat surface's at normal incidence, and the colour is that of its mirror reflection in daylight. They and ε are means over polarisations. The film is free-standing and has that mean ε, and the sunlight is AM1.5G. The sphere is far smaller than the wavelength, and a value for a range is a mean over photon energy.", "r²SCAN puts the filled d bands of Au too high, so any transitions from them begin too low, in a true metal by some tenths of an eV.", "The lowest plasmon is taken as the first energy at which ε₁ rises through zero with an ε₂ under 2, or under 5 if that zero is sharp. The strongest peak of energy loss can lie far higher. Over 8 eV ε₁ often grazes zero, so the plasmon can be many eV wide, and another zero could have counted. Its energy hasn't been tested against measurement."], "structure": {"cell": {"a": 3.896, "c": 19.517}, "sites": [["Ag", "1a", 0, 0, 0], ["Au", "2g", 0, 0, 0.1986], ["Au", "2g", 0, 0, 0.4004], ["Zn", "1c", 0.5, 0.5, 0], ["Zn", "2e", 0, 0.5, 0.5], ["Zn", "2h", 0.5, 0.5, 0.2016], ["Zn", "2h", 0.5, 0.5, 0.3993], ["Zn", "4i", 0, 0.5, 0.1002], ["Zn", "4i", 0, 0.5, 0.2998]], "relaxed_in": "r²SCAN", "starting_structure": "a calculated one from the Alexandria database"}, "values": {"unscreened_plasma_energy_of_free_electrons_eV": 8.35, "least_unscreened_plasma_energy_over_polarisations_eV": 8.13, "polarisation_of_plasmon_and_onset": "none, as they are those of the mean ε", "lowest_plasmon_eV": 11.5, "interband_onset_eV": null, "reflectance_percent": {"450 nm": 79, "550 nm": 82, "633 nm": 84, "650 nm": 84}, "permittivity_at_633_nm": {"ε1": -29, "ε2": 16}, "interband_ε2": {"0.5 eV": 62, "0.75 eV": 44, "1 eV": 46, "1.25 eV": 36, "1.5 eV": 28, "2 eV": 14, "3 eV": 6.4, "5 eV": 2.9}, "plasmonic_quality_−ε1/ε2_at_633_nm": 1.8, "colour_CIELAB": {"L*": 93, "a*": 0, "b*": 3, "C*": 3}, "sunlight_absorbed_by_an_opaque_piece_percent": 16, "daylight_through_a_10_nm_film_percent": 20, "width_of_hyperbolic_range_eV": 0.0, "absorption_of_a_small_sphere_in_water_um2_per_um3": {"400 to 700 nm": 10, "700 to 1350 nm": 1.6}, "mean_interband_ε2_from_800_to_2500_nm": 41}, "ground_state": {"method": "r²SCAN", "program": "dft", "energy_above_hull_meV_per_atom": 51, "magnetic_order": "none"}, "notes_on_the_results": {"notes": ["The free electrons' plasma energy is 8.35 eV (8.5 across c and 8.1 along c). With the transitions between bands, the lowest plasmon lies at 11.50 eV, where the mean ε₁ rises through zero and ε₂, with the free electrons' part, is 1.5.", "Up to 8 eV, the mean ε₂ of the transitions between bands has a local peak of 8.1 at 3.6 eV. It is already over 1 at 0.3 eV, the lowest energy that is looked at, so no onset is given. A clear window, in which it stays under 1 just above the plasmon, is looked for only where the plasmon lies under 5 eV.", "The absorption of a small sphere of it in water has no strong, clear peak between 0.5 and 5 eV, but rises to 181 μm² per μm³ by 5 eV. The sphere's plasmon needs ε₁ near −3.5 and a small ε₂."]}, "run_times": {"this_property": ["r²SCAN single point with independent-particle optics (20 atoms, 256 k-points, 128-point k-mesh for the optics, 232 bands, k·p interpolation between the k-points): 6.3 min on 4 vCPUs (Intel Xeon)."]}}